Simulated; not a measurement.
{"formula": "CoAu4Zn5", "space_group": "P4/mmm", "property": "relaxed structure and formation energy", "method": {"name": "r²SCAN", "program": "dft", "known_error": "On magnetic metals in our tests, it missed measured formation enthalpies by 0.08 eV per atom and volumes by 2% on average. Its competing phases and elements may have used any of our builds. Put on one zero, their energies agreed within 0.13 meV per atom in nine of ten, but about one magnetic run in fifty ended in another state."}, "notes": ["A learned potential took the relaxation's first steps, and DFT finished it. No distortion of lower symmetry was looked for, except any that an order of spins or orbitals brings, so the crystal may be unstable against one.", "The values with spin–orbit coupling rest on a further run, with no atom moved and the spins started along c. All the others leave it out.", "The hull is built from a list of measured and predicted phases of these elements, in the same method. Most of those were relaxed by a learned potential and then loosely by DFT, which in a few left the potential's cell as it was.", "In our tests the cohesive energies of 22 transition metals missed by 0.4 eV per atom on average, and a compound carries its elements' errors in proportion.", "The states at the Fermi level are averaged over about 0.1 eV.", "A label such as Au1 counts that element's sites, in the structure's order.", "The formation energy is relative to ferromagnetic fcc Co (lower in r²SCAN than its usual form), fcc Au and hcp Zn.", "Our list of phases has no other structure of this formula, so none was compared.", "r²SCAN puts the magnetic metals Cr, Fe and Co too low in energy beside many of their compounds, so one that has been made can seem unstable, most of all where that element is among its competing phases. In our tests, the formation energies of CoSb, Co₂P, Zr₂Co, HfCo₂, FeGe, FeSi and Cr₃Si lay about 0.1 to 0.2 eV per atom above measured ones, but those of Pt's alloys with Cr or Fe (CrPt₃, FePt, FePt₃ and Fe₃Pt) lay about as far below.", "r²SCAN can give a metal moments that are too large, or that the real one lacks, and can choose the wrong order."], "values": {"formation_energy_eV_per_atom": -0.166, "energy_above_hull_meV_per_atom": 32, "cohesive_energy_eV_per_atom": 2.74, "band_gap_eV": 0.0, "states_at_fermi_level_per_eV_per_atom": 0.21, "unenhanced_sommerfeld_coefficient_mJ_per_K2_per_mol_of_atoms": 0.5, "density_g_per_cm3": 13.05, "volume_Å3_per_atom": 14.94, "magnetic_order": "antiferromagnetic", "kind_of_order_is_decided_in_this_method": true, "net_moment_μB_per_formula_unit": 0.0, "formation_energy_with_spin_orbit_eV_per_atom": -0.173, "band_gap_with_spin_orbit_eV": 0.0, "states_at_fermi_level_with_spin_orbit_per_eV_per_atom": 0.21, "dimensions_of_bonding": 3, "is_polar": false, "nearest_neighbours_Å": {"Co–Zn": 2.56, "Au–Zn": 2.71}, "neighbours": {"Co": "8 Zn at 2.56 Å and 2 Au at 2.88 Å", "Au1": "8 Zn at 2.72 Å, 1 Co at 2.88 Å and 5 Au (4 at 3.12 and 1 at 3.18 Å)", "Au2": "8 Zn (4 at 2.71 and 4 at 2.73 Å) and 6 Au (4 at 3.12, 1 at 3.18 and 1 at 3.23 Å)", "Zn1": "8 Au at 2.73 Å and 6 Zn (4 at 3.12 and 2 at 3.19 Å)", "Zn2": "4 Co at 2.56 Å, 6 Zn (1 at 2.59, 4 at 3.12 and 1 at 3.19 Å) and 4 Au at 2.72 Å", "Zn3": "8 Au (4 at 2.71 and 4 at 2.72 Å) and 6 Zn (4 at 3.12 and 2 at 3.19 Å)"}, "shortest_distances_of_other_pairs_Å": {"Co–Co": 3.12}, "lowest_mixture_of_other_formulas": [{"formula": "AuZn", "space_group": "P2_13", "share_of_atoms": 0.7, "formation_energy_eV_per_atom": -0.232, "structure_is_by_analogy": true}, {"formula": "AuZn3", "space_group": "Pm-3n", "share_of_atoms": 0.2, "formation_energy_eV_per_atom": -0.18, "structure_is_from": "the Materials Project"}, {"formula": "Co", "share_of_atoms": 0.1}], "energy_above_that_mixture_meV_per_atom": 32}, "structure": {"cell": {"a": 3.119, "c": 15.353}, "sites": [["Co", "1a", 0, 0, 0], ["Au", "2g", 0, 0, 0.1879], ["Au", "2g", 0, 0, 0.395], ["Zn", "1d", 0.5, 0.5, 0.5], ["Zn", "2h", 0.5, 0.5, 0.0844], ["Zn", "2h", 0.5, 0.5, 0.2921]], "relaxed_in": "r²SCAN", "before_relaxation": {"source": "a calculated one from the Alexandria database", "space_group": "P4/mmm", "cell": {"a": 3.015, "c": 16.885}, "sites": [["Co", "1a", 0, 0, 0], ["Au", "2g", 0, 0, 0.1845], ["Au", "2g", 0, 0, 0.3955], ["Zn", "1d", 0.5, 0.5, 0.5], ["Zn", "2h", 0.5, 0.5, 0.0795], ["Zn", "2h", 0.5, 0.5, 0.2893]]}}, "notes_on_the_results": {"notes": ["The AuZn in the mixture lies 10 meV per atom below a measured form, which is in space group Pm-3m (COD 1510322)."]}, "run_times": {"relaxation_and_ground_state": ["The learned potential PET-OMat, first guess at the structure, which DFT may not use (10 atoms): 9 s on 4 vCPUs (AMD EPYC).", "r²SCAN single point, 5 runs (10 atoms): from 11 s (64 k-points, spin-polarised) to 56 s (576 k-points, spin-polarised) on 4 vCPUs (AMD EPYC), summing to 2.0 min.", "r²SCAN single point, 10 runs (spin-polarised): from 12 s (20 atoms, 128 k-points, light settings) to 54 s (40 atoms, 64 k-points, light settings) on 16 vCPUs (AMD EPYC), summing to 3.3 min.", "r²SCAN relaxation, 7 runs (spin-polarised): from 12 s (10 atoms, 288 k-points, 2 steps) to 55 s (20 atoms, 144 k-points, 11 steps) on 16 vCPUs (AMD EPYC), summing to 3.0 min.", "r²SCAN single point with band energies (20 atoms, 288 k-points, bands at 102 k-points, spin-polarised): 49 s on 16 vCPUs (AMD EPYC).", "r²SCAN single point with density of states (20 atoms, 98 k-points, 784-point k-mesh for the density of states, spin-polarised): 30 s on 16 vCPUs (AMD EPYC).", "r²SCAN+SOC single point with density of states (20 atoms, 98 k-points, 784-point k-mesh for the density of states): 2.3 min on 16 vCPUs (AMD EPYC).", "Together these used 2.8 vCPU-hours."]}}